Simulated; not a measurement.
{"step": "Ru(acac)2(CO)2* → Ru(acac)2(CO)* + CO*", "covered_by": "H*, 8 in the cell, or 5.0 a nm²", "abbreviations": {"acac": "acetylacetonate, C5H7O2"}, "face": "Ru(0001)", "about": "Part of a network of reactions for the thermal atomic layer deposition of Ru on itself. The slab was cut from the crystal at rev-vdW-DF2's lattice (a = 2.711, c = 4.276 Å), and is 6.4 Å thick, with its lowest 50% of atoms held. In rev-vdW-DF2's tests of this slab with Cl, CO and an adatom, a finer k-mesh than the energies' moved an energy of adsorption by up to 0.01 eV (0.5%), a wider cell (where the site was the same) by 0.01 eV (0.6%), and more held layers by 0.07 eV (3.3%), where the percentages are of those energies' mean size.", "method": "Plane-wave PAW DFT in our DFT code. rev-vdW-DF2 made the structures and vibrations, from starts that learned potentials proposed, and r²SCAN+rVV10, optB88-vdW and RPBE are single points on those structures. optB88-vdW is close kin to rev-vdW-DF2, so their agreement shows little. RPBE has no dispersion, so it binds large fragments too weakly, to the slab and to each other. A star marks what is adsorbed. Energies are electronic, with no zero-point energy unless they say so. PET-MAD ran with D3 dispersion. The slab is Ru100, with its lowest 50 atoms held, in a cell of 1.59 nm² by 27.5 Å, with a dipole correction. Its k-mesh is 2×2 shifted for structures and 3×3 shifted for energies, which are extrapolated from a Gaussian smearing of 0.2 eV. Each energy had a search for lower electronic states. rev-vdW-DF2's also tested for a magnet, and the other methods have spin only where it found one. In a bond or a structure the slab's atoms are marked (s) and the layer's (l), and z is from the slab's highest atom under the layer alone. Atoms count as bonded within 1.22 times the sum of their covalent radii plus 0.1 Å, and hollows of different stacking aren't told apart. Wavenumbers are with the slab held still, so by the reduced mass the stretch of a bond to one of its atoms is too low, by up to about half where that atom is much the lighter. The layer is held still too, so the stretch of a heavy atom's bond to one of its light atoms can be several times too low. The layer's copies are spectators, and whatever the equation names is added to them. Every structure has that same count, which stay whole on the slab but are arranged anew, and its energy is taken against the layer alone, as its own search arranged it, which needn't be the lowest way. What is added can squeeze the spectators into the rest of a small cell, which can cost more than on a wide face at this coverage. Only a metal atom that is added, bare or in a complex, may bond to spectators, and not if one of its ligands is their like. Any other bond to one counts as another species, and so as another step. Whether such a layer would form, or last at a process's temperature, isn't tested here. Each reactant and product is at its lowest found, in a cell of its own with the whole layer. But Ru(acac)2(CO)2* was sought by landing the free molecule, so a lower form may lie behind a barrier. A path may pass through such a form, and the values still count from the given one.", "the_layer_alone_in_rev-vdW-DF2": {"copies_by_their_bonds": {"H to 3 Ru": 8}}, "search": "The learned potential PET-MAD began 18 scans and 40 guesses with the bonds half made, tried tops in 112 further arrangements of the spectators, and refined the lowest. DFT tried 3 of its lowest paths, and a lower one may exist. Moves between sites, of the spectators too, are taken to be faster than the step.", "known_errors": ["Against 15 barriers of small molecules on Ru, Rh, Ir and NiAl, derived from measurements (three are those of functionals that match molecular beams, one of them RPBE), the mean absolute error was 0.41 eV (46% of the mean size) in rev-vdW-DF2, 0.50 (55%) in r²SCAN+rVV10, 0.35 (39%) in optB88-vdW and 0.16 (18%) in RPBE. On average rev-vdW-DF2 put the 7 from the gas 0.56 eV (77%) too low, the 5 splittings on the surface 0.29 eV (31%) too low and the 3 recombinations 0.28 eV (22%) too high. In rev-vdW-DF2, 29 differences between them of over 0.2 eV (0.87 on average) were 58% off, and 86% had the right sign. So rev-vdW-DF2 missed our pass mark (0.2 eV and 25%, with differences under 50% off and 85% right in sign). RPBE met it. Trends between faces are barely tested. No measured case had a halogen, a precursor or a large ligand, or was on Mo or a silicide.", "In all 26 whole reactions that were checked against tabulated enthalpies (of metal halides, carbonyls and RuO₄), all four methods put the way from the gaseous precursor to the film too far uphill, by a mean 1.6 to 1.9 eV a molecule (47% to 57% of the mean size). Their spread doesn't show this error, and how it's shared among the steps is unknown.", "That check is of clean faces. Among spectators only two values were checked, water's binding among O on Ru and CO's barrier to burning among O on Rh (with 0.44 of a layer, against the measured 0.5), and the mean absolute error was 0.18 eV (20% of the mean size) in rev-vdW-DF2, 0.33 (37%) in r²SCAN+rVV10, 0.18 (21%) in optB88-vdW and 0.27 (30%) in RPBE. These are too few for a pass.", "A lower arrangement may exist. A fragment that is no step's reactant has seldom had such a start.", "Of 161 random states and tops on covered faces, a search twice as long from another seed found one lower by over 0.1 eV for 29 (18%), by 1.12 eV at most, and only a higher one for 25. It found one for 1 of the 2 that had none.", "In 14 random cases with no spin in the narrower cells, VASP's r²SCAN+rVV10 gave the saddles' heights over their two ends within 0.008 eV of this program's on average (1.0% of their mean size), and 0.04 eV at worst."], "outcome": "The top is a saddle that was converged on DFT's forces, with a negative curvature along its mode. DFT relaxations from its two sides gave the structures before and after it. Those could stop at 0.05 eV/Å, so either may be a shelf and no true minimum.", "top_above_the_reactants_eV": {"covered": {"rev-vdW-DF2": 0.08, "r²SCAN+rVV10": 0.16, "optB88-vdW": 0.06, "RPBE": 0.11, "range": "0.10 eV, 98% of their mean size (0.10 eV without RPBE)"}, "clean": {"rev-vdW-DF2": 0.1, "r²SCAN+rVV10": 0.24, "optB88-vdW": 0.02, "RPBE": 0.04}}, "top_above_the_free_molecule_eV": {"covered": {"rev-vdW-DF2": -2.61, "r²SCAN+rVV10": -3.27, "optB88-vdW": -2.58, "RPBE": 0.78, "range": "4.05 eV, 175% of their mean size (0.69 eV without RPBE)", "signs": "differ, but only by RPBE's"}, "clean": {"rev-vdW-DF2": -2.78, "r²SCAN+rVV10": -3.46, "optB88-vdW": -2.74, "RPBE": 0.56}}, "rise_of_the_top_from_the_clean_face_eV": {"rev-vdW-DF2": 0.17, "r²SCAN+rVV10": 0.18, "optB88-vdW": 0.16, "RPBE": 0.22, "range": "0.06 eV, 33% of their mean size (0.02 eV without RPBE)", "signs": "agree"}, "rates": {"about": "By transition-state theory, at kT/h over the highest in free energy of the top and the two sides, with no tunnelling, diffusion or count of equivalent paths. Where two fragments meet, a constant is per site, and is to be multiplied by both coverages. The adsorbate's atoms vibrate harmonically on a rigid slab, with imaginary modes and those under 50 cm⁻¹ raised to that, which understates the entropy of what is loosely bound. They leave out the layer's own vibrations and the entropy of its arrangements. The products apart have no energy here, so no rise to them is counted.", "°C": [200, 300, 400], "forward": {"rev-vdW-DF2_zero_point_change_to_the_top_eV": 0.0, "rev-vdW-DF2_prefactor_over_the_top_at_300_°C_per_s": "2.6e+12", "log10_rate_constant_per_s": {"rev-vdW-DF2": [11.6, 11.8, 11.9], "r²SCAN+rVV10": [10.7, 11.0, 11.3], "optB88-vdW": [11.8, 11.9, 12.0], "RPBE": [11.3, 11.5, 11.6], "range": [1.1, 0.9, 0.7], "range_without_RPBE": [1.1, 0.9, 0.7]}}, "from_the_gas": {"about": "Of an ideal gas that is trapped at every collision, and then either leaves or takes this step, on 15 sites a nm². It assumes a free way to where the path begins, which may be a ready hole in the layer, so the real chance may be orders of magnitude lower.", "collisions_per_site_and_s_at_10_Pa": [4300.0, 3900.0, 3600.0], "log10_chance_per_collision_if_the_way_in_is_free": {"rev-vdW-DF2": [0.0, 0.0, 0.0], "r²SCAN+rVV10": [0.0, 0.0, 0.0], "optB88-vdW": [0.0, 0.0, 0.0], "RPBE": [-16.9, -15.5, -14.4], "range": [16.9, 15.5, 14.4], "range_without_RPBE": [0.0, 0.0, 0.0]}}}, "in_rev-vdW-DF2": {"apart": {"Ru(acac)2(CO)2*": "Ru to 1 Ru; O to 1 Ru (×3); C to 1 Ru (×2); C to 2 Ru"}, "along_the_path": {"before": {"eV_against_the_top_on_the_structures_mesh": -0.06, "parting_Ru1–C32_Å": 2.15, "bonded": "Ru to 1 Ru; C to 1 Ru (×3); O to 1 Ru (×3); C to 2 Ru"}, "top": {"eV_against_the_top_on_the_structures_mesh": 0.0, "parting_Ru1–C32_Å": 2.43, "bonded": "Ru to 2 Ru; C to 1 Ru (×3); O to 1 Ru (×2); C to 2 Ru"}, "after": {"eV_against_the_top_on_the_structures_mesh": -1.0, "parting_Ru1–C32_Å": 4.45, "bonded": "Ru to 3 Ru; C to 1 Ru (×3); O to 1 Ru (×2); C to 3 Ru"}}, "at_the_top": {"bonds_to_the_slab_Å": {"Ru1–Ru(s)": [2.93, 3.05], "C6–Ru(s)": [2.23], "O7–Ru(s)": [2.05], "C8–Ru(s)": [2.25], "C10–Ru(s)": [2.27], "O15–Ru(s)": [2.1], "C32–Ru(s)": [1.9, 2.46]}, "own_bonds_Å": {"C2–C6": 1.52, "Ru1–O7": 2.09, "C6–O7": 1.41, "C6–C8": 1.48, "C8–C10": 1.43, "C10–C11": 1.51, "Ru1–O15": 2.13, "C10–O15": 1.38, "C16–C20": 1.51, "Ru1–O21": 2.05, "C20–O21": 1.29, "C20–C22": 1.4, "C22–C24": 1.41, "C24–C25": 1.5, "Ru1–O29": 2.05, "C24–O29": 1.28, "Ru1–C30": 1.84, "C30–O31": 1.16, "Ru1–C32": 2.43, "C32–O33": 1.2}, "bader_charge_e": -1.02, "bader_charges_e": {"Ru1": 1.19, "C2": 0.03, "C6": 0.38, "O7": -1.0, "C8": -0.11, "C10": 0.46, "C11": 0.02, "O15": -1.05, "C16": 0.02, "C20": 0.72, "O21": -1.07, "C22": -0.05, "C24": 0.76, "C25": 0.02, "O29": -1.08, "C30": 0.94, "O31": -1.11, "C32": 0.68, "O33": -1.11}, "work_function_eV": {"the_layer_alone": 5.3, "with_it": 4.3}, "wavenumbers_cm-1": "83i 25 42 44 49 67 75 96 99 102 105 114 156 165 179 194 198 209 223 233 246 253 256 265 275 289 294 304 370 376 382 411 424 437 453 484 497 513 536 544 549 572 595 605 648 654 673 771 787 817 851 926 927 937 981 985 1001 1007 1011 1016 1018 1043 1139 1179 1186 1248 1255 1338 1343 1344 1348 1359 1391 1399 1413 1417 1420 1426 1432 1434 1447 1509 1541 1686 1965 2701 2918 2927 2937 2952 2999 3005 3007 3023 3026 3034 3053 3054 3111", "to_the_nearest_spectators_Å": ["C2–H(l) 2.68", "H14–H(l) 2.80", "H13–H(l) 3.23"], "structure_Å": "Ru1 0.00 0.00 2.67; C2 -3.88 -0.57 3.19; H3 -4.87 -0.11 3.27; H4 -3.34 -0.45 4.15; H5 -4.01 -1.64 2.99; C6 -3.07 0.08 2.09; O7 -1.85 -0.60 1.89; C8 -2.96 1.55 2.15; H9 -3.84 2.03 2.58; C10 -1.81 2.40 2.09; C11 -1.87 3.77 2.71; H12 -1.41 3.74 3.72; H13 -1.24 4.52 2.16; H14 -2.90 4.16 2.77; O15 -0.51 1.96 2.01; C16 -1.65 1.74 6.27; H17 -1.91 0.82 6.81; H18 -2.57 2.12 5.81; H19 -1.27 2.48 6.99; C20 -0.64 1.42 5.20; O21 -1.08 0.62 4.29; C22 0.63 2.00 5.24; H23 0.83 2.70 6.06; C24 1.69 1.77 4.35; C25 2.98 2.53 4.48; H26 3.05 3.25 3.65; H27 3.04 3.08 5.43; H28 3.83 1.85 4.39; O29 1.68 0.94 3.37; C30 0.19 -1.65 3.46; O31 0.20 -2.66 4.04; C32 1.99 -1.01 1.71; O33 2.71 -1.65 2.42; Ru(s) -1.33 -0.26 -0.06; Ru(s) 1.40 -0.21 0.10; Ru(s) -3.99 -0.17 0.08; Ru(s) -2.70 2.21 0.01; Ru(s) 0.03 2.16 -0.02; Ru(s) 2.76 -2.56 -0.03; H(l) -5.40 -0.96 1.02; H(l) -4.00 6.09 1.07; H(l) 1.36 6.08 1.06"}}, "notes": ["In RPBE the reactant lies above the free molecule at this structure, so barriers and rates from that state mean little there."], "doubts": ["The barrier to getting through the layer from the gas has no estimate here, and may be what limits this step."], "run_times": ["a search for a fragment's layers with the learned potential PET-MAD (138 atoms): 2,236 s on 16 vCPUs (AMD EPYC).", "anneals by molecular dynamics, and relaxations with a learned potential, and not DFT (108 atoms): 97 s on one shared H100.", "relaxations with a learned potential, and not DFT (108 atoms): 1 s on one shared H100.", "rev-vdW-DF2 relaxation of a slab in our DFT code, 5 runs (108 atoms): 61 to 207 s each on 16 vCPUs (AMD EPYC, Intel Xeon).", "rev-vdW-DF2 single point on a slab in our DFT code, with a search for lower electronic states, 4 runs (108 to 141 atoms): 52 to 972 s each on 16 vCPUs (AMD EPYC).", "a search for a fragment's poses with the learned potential PET-MAD (133 atoms): 1,183 s on 16 vCPUs (AMD EPYC).", "a search for a step's saddles with the learned potential PET-MAD, 2 runs (133 to 141 atoms): 1,164 to 3,033 s each on 16 vCPUs (AMD EPYC).", "a search for a fragment's poses among spectators with the learned potential PET-MAD (141 atoms): 2,069 s on 16 vCPUs (Intel Xeon).", "rev-vdW-DF2 search for a saddle and its ends in our DFT code, with the learned potential PET-MAD choosing the steps (141 atoms): 4,093 s on 16 vCPUs (Intel Xeon).", "r²SCAN+rVV10 single point on a slab in our DFT code, with a search for lower electronic states, 2 runs (108 to 141 atoms): 416 to 586 s each on 16 vCPUs (AMD EPYC).", "optB88-vdW single point on a slab in our DFT code, with a search for lower electronic states, 2 runs (108 to 141 atoms): 87 to 122 s each on 16 vCPUs (AMD EPYC).", "RPBE single point on a slab in our DFT code, with a search for lower electronic states, 2 runs (108 to 141 atoms): 66 to 429 s each on 16 vCPUs (AMD EPYC, Intel Xeon).", "rev-vdW-DF2 force constants of an adsorbate by finite differences in our DFT code, 6 runs (141 atoms): 1,083 to 2,985 s each on 16 vCPUs (AMD EPYC, Intel Xeon)."]}